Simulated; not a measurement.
{"formula": "CaAl2", "space_group": "Fd-3m", "property": "the elastic constants, and the bulk, shear and Young's moduli, in a hybrid", "method": {"name": "small strains in a hybrid, starting from the crystal as relaxed in HSEsol", "program": "dft", "run_in": "HSEsol", "as_run": ["The DFT code strained the relaxed crystal in HSEsol. Its stresses are corrected for a coarse k-mesh by runs of r²SCAN. r²SCAN has next to no gap there, so that correction is rough."], "in_general": "The crystal is strained slightly along each independent direction, in the hybrid that relaxed it and its own magnetic order. Each cell's atoms are relaxed on a coarse k-mesh, and r²SCAN's change of stress on a fine one corrects for that, except in a magnetic or correlated insulator, or where a strain nearly closes r²SCAN's gap. The moduli are Hill's means at 0 K. The DFT code relaxes the crystal and each strained cell's atoms, and gives the stresses. Our own scripts combine them and fit the constants."}, "caution": "Some of these results are doubtful; see the notes after them.", "structure": {"origin_choice": 2, "cell": {"a": 7.962}, "sites": [["Ca", "8a", 0.125, 0.125, 0.125], ["Al", "16d", 0.5, 0.5, 0.5]], "relaxed_in": "HSEsol", "starting_structure": "a measured one from the Crystallography Open Database"}, "values": {"bulk_modulus_in_GPa": 60, "shear_modulus_in_GPa": 45, "Young's_modulus_in_GPa": 108}, "notes_on_the_results": {"notes": ["The DFT code strained the relaxed crystal in HSEsol. Its stresses are corrected for a coarse k-mesh by runs of r²SCAN. r²SCAN has next to no gap there, so that correction is rough.", "Elastic constants in GPa (atoms relaxed under strains of about 2%): C₁₁ = 123, C₁₂ = 29.4, C₄₄ = 44.1.", "A polycrystal, by Hill's mean: bulk modulus 60.5 GPa, shear modulus 45.1 GPa, Young's modulus 108 GPa, Poisson's ratio 0.20.", "With 216 k-points on the coarse mesh in place of 125, the bulk and shear moduli are 60.2 and 42.8 GPa, and single strains' stiffnesses move by up to 7%.", "Held at the hybrid's lattice and not its own, and with its atoms relaxed, r²SCAN gives a bulk modulus of 62.7 GPa and a shear modulus of 46.4 GPa."], "on_the_method": {"caveats": ["With 216 k-points on the coarse mesh in place of 125, the bulk and shear moduli are 60.2 and 42.8 GPa, and single strains' stiffnesses move by up to 7%."]}}, "run_times": {"this_calculation": ["r²SCAN relaxation in a fixed cell for the elastic constants, 3 runs (6 atoms, 12×12×12 k-mesh): from 4 s (1 step) to 15 s (3 steps) on 16 vCPUs, summing to 30 s.", "HSEsol relaxation in a fixed cell for the elastic constants, 2 runs (6 atoms, 5×5×5 k-mesh, 3 steps): 64 to 92 s each on 16 vCPUs.", "r²SCAN single point for the elastic constants, 4 runs (6 atoms): from 3 s (5×5×5 k-mesh) to 4 s (6×6×6 k-mesh) on 4 vCPUs (Intel Xeon), summing to 14 s.", "r²SCAN single point for the elastic constants, 2 runs (6 atoms, 12×12×12 k-mesh): 4 to 5 s each on 16 vCPUs (AMD EPYC).", "HSEsol single point for the elastic constants, 2 runs (6 atoms, 6×6×6 k-mesh): 40 to 47 s each on 16 vCPUs (Intel Xeon).", "Together these used 76 vCPU-minutes."]}}